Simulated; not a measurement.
{"formula": "Cs2HgBr4", "space_group": "Pnma", "property": "refractive index and optical absorption", "method": {"name": "r²SCAN+rVV10 by independent particles, moved to HSE06's gap, without excitons, local fields, phonons or spin–orbit coupling", "program": "dft", "known_error": "In our tests on 54 crystals with direct gaps over 1.2 eV, it missed the refractive index measured below the gap by 3% on average, while Abbe numbers were about a quarter too high, and absorption near the edge was often only half the measured."}, "notes": ["If p, d or f levels of Hg form a band edge, spin–orbit coupling mixes them, which can shrink the spread between polarisations.", "The onsets share the error of HSE06's gap. In our tests on 150 semiconductors to which it gave 1 to 4 eV, HSE06 missed the measured gap by 0.3 eV on average, and was up to about 1 eV too narrow in ionic ones.", "The remaining notes are on the crystal's structure and ground state.", "The gap of a halide in r²SCAN+rVV10 is typically 25 to 35% too narrow, by our tests."], "caution": "Some of these results are doubtful; see the notes after them.", "structure": {"cell": {"a": 10.275, "b": 7.819, "c": 13.662}, "sites": [["Cs", "4c", 0.0195, 0.25, 0.1653], ["Cs", "4c", 0.3864, 0.25, 0.9122], ["Hg", "4c", 0.2827, 0.25, 0.5775], ["Br", "4c", 0.0334, 0.25, 0.8977], ["Br", "4c", 0.1776, 0.25, 0.4005], ["Br", "8d", 0.1714, 0.52, 0.6552]], "relaxed_in": "r²SCAN+rVV10", "starting_structure": "a measured one from the Crystallography Open Database"}, "values": {"refractive_index_at_long_wavelengths": 1.81, "electronic_permittivity": 3.29, "refractive_index_at_589_nm": 1.87, "refractive_index_at_589_nm_by_polarisation": {"along a": 1.89, "along b": 1.88, "along c": 1.84}, "birefringence_at_long_wavelengths": 0.048, "birefringence_at_589_nm": 0.052, "abbe_number": 18, "onset_of_direct_absorption_at_1_per_μm_eV": 3.55, "onset_above_band_gap_eV": 0.03, "onset_of_direct_absorption_at_10_per_μm_eV": 3.93, "direct_absorption_at_589_nm_per_μm": 0, "efficiency_of_an_ideal_solar_cell_0.5_μm_thick_by_direct_absorption_percent": 1.1}, "ground_state": {"method": "r²SCAN+rVV10", "program": "dft", "energy_above_hull_meV_per_atom": 5, "magnetic_order": "none"}, "notes_on_the_results": {"notes": ["Every transition is moved up by 0.72 eV, which makes the least direct gap 3.52 eV, as in HSE06. That is also its band gap.", "The transition across r²SCAN+rVV10's least direct gap, at Γ, is allowed: its Kane energy 2|p|²/m is 1.73 eV, as a mean over polarisations (0.00 along a, 5.2 along b and 0.00 along c).", "Some polarisation reaches 1 per μm at 3.52 eV, and at 3.86 eV all of them do, a spread of 0.34 eV. By axis, it is first reached at 3.86 eV along a, 3.52 eV along b and 3.77 eV along c.", "Up to 11 eV, the mean ε₂, smoothed by 0.1 eV, has peaks of 2.5 at 4.6 eV, 1.9 at 6.0 eV, 4.4 at 8.0 eV and 4.1 at 9.8 eV.", "Spin–orbit coupling, which is left out, narrows the least direct gap by 0.09 eV, and may move the onsets by as much."]}, "run_times": {"this_property": ["HSE06 single point with band energies (28 atoms, 4 k-points, bands at 6 k-points): 42 s on 32 vCPUs (Intel Xeon).", "r²SCAN+rVV10 single point with independent-particle optics (28 atoms, 18 k-points, 315 bands, k·p interpolation between the k-points): 1.7 min on 16 vCPUs (Intel Xeon).", "r²SCAN+rVV10 single point with independent-particle optics (28 atoms, 18 k-points, 1 k-point for the optics, 71 empty bands): 27 s on 16 vCPUs (AMD EPYC).", "Together these used 57 vCPU-minutes."]}}